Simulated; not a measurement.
{"formula": "MgCuP", "space_group": "Pnma", "property": "surface energy and band edges", "of": {"face": "(1 0 0)", "termination": "Mg, with Cu at 0.61 Å beneath it as cut"}, "method": {"name": "r²SCAN on a slab, with HSE06 for the band edges that are marked so", "program": "dft", "known_error": "In our tests on ten faces, ionisation energies were on average 0.4 eV off in HSE06 and 0.8 in r²SCAN, and up to 1.1 and 1.7 too low (MgO), and seven faces' affinities 0.3 and 0.4 eV off on average, and up to 0.9 and 1.2; the surface energy is untested."}, "notes": ["The band edges given are the crystal's own.", "The surface stress is rough: in our test on one face of a metal, it went from 0.8 to 1.9 N/m with the mesh and the thickness.", "The cut breaks 14.8 Mg–P (2.69 Å) and 7.4 Cu–P (2.45 Å) bonds per nm², besides 14.8 Mg–Cu (2.84 Å) and 7.4 Cu–Cu (2.66 Å) contacts, for the two new faces together.", "The slab is bare and stoichiometric. A learned potential (PET-OMat) chose its cut and starting positions, from which r²SCAN relaxed it, with its middle held. A reconstruction may have been missed."], "caution": "Some of these results are doubtful; see the notes after them.", "values": {"surface_energy_J_per_m2": 0.98, "ionisation_energy_eV": 2.67, "electron_affinity_eV": 2.46, "ionisation_energy_hse06_eV": 2.73, "electron_affinity_hse06_eV": 2.24, "work_function_eV": 2.35, "gap_at_face_eV": 0.0, "tensile_surface_stress_averaged_over_directions_N_per_m": -0.3, "outer_atoms_move_out_from_slab_middle_A": {"Mg": -0.32}}, "structure": {"cell": {"a": 6.494, "b": 3.824, "c": 7.089}, "sites": [["Mg", "4c", 0.0311, 0.25, 0.1802], ["Cu", "4c", 0.1253, 0.25, 0.5615], ["P", "4c", 0.2537, 0.25, 0.8785]], "relaxed_in": "r²SCAN", "starting_structure": "a calculated one from the Materials Project", "slab": {"atoms": 36, "thickness_A": 19.5, "surface_cell": {"a": 3.82, "b": 7.09, "gamma": 90.0}}}, "ground_state": {"method": "r²SCAN", "program": "dft", "energy_above_hull_meV_per_atom": 0, "magnetic_order": "none"}, "notes_on_the_results": {"notes": ["The face has states of its own at the Fermi level. Moments or a larger reconstruction could open a gap and lower the energy.", "In the slab's middle the Fermi level lies 0.1 eV above the crystal's gap. In a thick crystal, charge would pass between the face and the inside and bend the bands, so the ionisation energy and the affinity may be too high by about as much.", "HSE06 was run on a mesh that is coarse for a slab with no gap, so its band edges are less sure.", "The remaining notes are on the crystal's structure and ground state.", "In r²SCAN, a gap as narrow as this crystal's is often half the real one, or less."]}, "run_times": {"this_property": ["The learned potential PET-OMat, first guess at the structure, which DFT may not use (12 atoms): 9 s on 4 vCPUs (Intel Xeon).", "The learned potential PET-OMat, screening and relaxations of candidate slabs, 3 runs (at most 128 atoms): from 40 s (1 face) to 4.7 min (13 faces) on 16 vCPUs, summing to 6.3 min.", "r²SCAN relaxation in a fixed cell, 7 runs (cell with vacuum): from 14 s (24 atoms, 24 k-points, 4 steps) to 73 s (96 atoms, 12 k-points, 3 steps) on 16 vCPUs (AMD EPYC), summing to 3.9 min.", "r²SCAN single point, 7 runs: from 15 s (12 atoms, 1,200 k-points) to 53 s (96 atoms, 12 k-points, cell with vacuum) on 16 vCPUs (AMD EPYC), summing to 3.4 min.", "r²SCAN single point, 5 runs: from 13 s (12 atoms, 200 k-points) to 37 s (24 atoms, 40 k-points, cell with vacuum) on 4 vCPUs (AMD EPYC), summing to 98 s.", "r²SCAN single point with band energies, 3 runs (cell with vacuum): from 52 s (36 atoms, 120 k-points, bands at 26 k-points) to 1.7 min (96 atoms, 12 k-points, bands at 14 k-points) on 16 vCPUs (AMD EPYC), summing to 3.5 min.", "r²SCAN single point with band energies (12 atoms, 108 k-points, bands at 1 k-point): 9 s on 4 vCPUs (AMD EPYC).", "HSE06 single point with band energies (12 atoms, 108 k-points, bands at 3 k-points): 29 s on 16 vCPUs (AMD EPYC).", "HSE06 single point, 3 runs (cell with vacuum): from 44 s (24 atoms, 15 k-points) to 2.9 min (60 atoms, 6 k-points) on 16 vCPUs (AMD EPYC), summing to 4.6 min.", "Together these used 6.0 vCPU-hours.", "These runs were for 3 cuts of its faces together."]}}